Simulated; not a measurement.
{"formula": "ScPd5Al4", "space_group": "P4/mmm", "property": "optical response and colour of a metal", "method": {"name": "r²SCAN", "program": "dft", "known_error": "In our tests on 21 metals, its reflectance near 633 nm missed the measured one by 4 percentage points in the median, but by 19 to 28 in copper, TiN and AuAl₂, and in an earlier test by 38 in VN."}, "notes": ["The spectrum is that of independent particles, without local fields or spin–orbit coupling. The free electrons' damping isn't calculated, but taken as 0.1 eV. The transitions between bands are smeared by 0.1 eV, and their lifetimes, which would smooth peaks and dips, are left out.", "A reflectance is a flat surface's at normal incidence, and the colour is that of its mirror reflection in daylight. They and ε are means over polarisations. The film is free-standing and has that mean ε, and the sunlight is AM1.5G. The sphere is far smaller than the wavelength, and a value for a range is a mean over photon energy. The dip is the lowest clear local minimum from 390 to 750 nm, and its place is only rough.", "The lowest plasmon is taken as the first energy at which ε₁ rises through zero with an ε₂ under 2, or under 5 if that zero is sharp. The strongest peak of energy loss can lie far higher. Over 8 eV ε₁ often grazes zero, so the plasmon can be many eV wide, and another zero could have counted. Its energy hasn't been tested against measurement."], "structure": {"cell": {"a": 3.057, "c": 15.934}, "sites": [["Sc", "1a", 0, 0, 0], ["Pd", "1d", 0.5, 0.5, 0.5], ["Pd", "2h", 0.5, 0.5, 0.1205], ["Pd", "2h", 0.5, 0.5, 0.3095], ["Al", "2g", 0, 0, 0.2122], ["Al", "2g", 0, 0, 0.4046]], "relaxed_in": "r²SCAN", "starting_structure": "a calculated one from the Alexandria database"}, "values": {"unscreened_plasma_energy_of_free_electrons_eV": 6.54, "least_unscreened_plasma_energy_over_polarisations_eV": 5.37, "polarisation_of_plasmon_and_onset": "across c", "lowest_plasmon_eV": 16.93, "interband_onset_eV": null, "reflectance_percent": {"450 nm": 30, "550 nm": 50, "633 nm": 67, "650 nm": 70}, "permittivity_at_633_nm": {"ε1": -7.4, "ε2": 6.2}, "dip_in_reflectance": {"wavelength_nm": 420, "reflectance_percent": 27}, "interband_ε2": {"0.5 eV": 61, "0.75 eV": 37, "1 eV": 23, "1.25 eV": 13, "1.5 eV": 8.3, "2 eV": 5.7, "3 eV": 6.0, "5 eV": 6.7}, "plasmonic_quality_−ε1/ε2_at_633_nm": 1.2, "colour_CIELAB": {"L*": 77, "a*": 7, "b*": 24, "C*": 25}, "sunlight_absorbed_by_an_opaque_piece_percent": 32, "daylight_through_a_10_nm_film_percent": 55, "width_of_hyperbolic_range_eV": 0.0, "absorption_of_a_small_sphere_in_water_um2_per_um3": {"400 to 700 nm": 32, "700 to 1350 nm": 3.7}, "mean_interband_ε2_from_800_to_2500_nm": 25}, "ground_state": {"method": "r²SCAN", "program": "dft", "energy_above_hull_meV_per_atom": 48, "magnetic_order": "none"}, "notes_on_the_results": {"notes": ["The free electrons' plasma energy is 6.54 eV (7.1 across c and 5.4 along c). The plasmon is given for light polarised across c, where the crystal conducts best. That polarisation's ε₁ first rises through zero at 2.53 eV, but with an ε₂ of 6.3 that is too damped to count as a plasmon. The lowest zero that is sharp, or has little loss, is the plasmon at 16.93 eV. By axis, the lowest plasmons are: none under 8 eV (a zero at 2.53 eV is too damped) across c and 2.81 eV along c.", "Up to 8 eV, the mean ε₂ of the transitions between bands has a local peak of 9.7 at 4.1 eV. For light polarised across c, the ε₂ of the transitions between bands is already over 1 at 0.3 eV, the lowest energy that is looked at, so no onset is given. A clear window, in which it stays under 1 just above the plasmon, is looked for only where the plasmon lies under 5 eV.", "At 633 nm, depending on the polarisation, it reflects 65% across c and 69% along c, a contrast of 3 points by the unrounded values.", "Between 0.5 and 5 eV, a small sphere of it in water absorbs with its most prominent peak at 2.27 eV, where its cross-section for each volume is 43 μm² per μm³ and ε is −2.1 + 5.2i for the polarisation that absorbs most. By 5 eV that cross-section has risen further, to 66. The sphere's plasmon needs ε₁ near −3.5 and a small ε₂.", "From 4.26 eV to 4.69 eV, ε₁ is negative for one polarisation and positive for another, and that is the widest of several such stretches. But to count as hyperbolic it has to be larger in size than ε₂ in both, and no such range is 0.05 eV wide. Within that stretch it comes nearest at 4.62 eV, where ε is −0.55 + 8.1i across c and 0.64 + 9.6i along c."]}, "run_times": {"this_property": ["r²SCAN single point with independent-particle optics (10 atoms, 392 k-points, 136 bands, k·p interpolation between the k-points): 5.4 min on 4 vCPUs (Intel Xeon)."]}}